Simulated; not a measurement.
{"formula": "Y4PdZn2Al", "space_group": "R-3m", "property": "relaxed structure and formation energy", "method": {"name": "r²SCAN", "program": "dft", "known_error": "On alloys and other crystals with few anions or none in our tests, it missed measured formation enthalpies by 0.05 eV per atom and volumes by 1.5% on average. Its competing phases and elements may have used any of our builds. Put on one zero, their energies agreed within 0.13 meV per atom in nine of ten, but about one magnetic run in fifty ended in another state."}, "notes": ["A learned potential took the relaxation's first steps, and DFT finished it. No distortion of lower symmetry was looked for, except any that an order of spins or orbitals brings, so the crystal may be unstable against one.", "The hull is built from a list of measured and predicted phases of these elements, in the same method. Most of those were relaxed by a learned potential and then loosely by DFT, which in a few left the potential's cell as it was.", "In our tests the cohesive energies of 22 transition metals missed by 0.4 eV per atom on average, and a compound carries its elements' errors in proportion.", "The states at the Fermi level are averaged over about 0.1 eV.", "A label such as Y1 counts that element's sites, in the structure's order.", "Our list of phases has no other structure of this formula, so none was compared."], "values": {"formation_energy_eV_per_atom": -0.529, "energy_above_hull_meV_per_atom": 16, "cohesive_energy_eV_per_atom": 3.92, "band_gap_eV": 0.0, "states_at_fermi_level_per_eV_per_atom": 0.56, "unenhanced_sommerfeld_coefficient_mJ_per_K2_per_mol_of_atoms": 1.33, "density_g_per_cm3": 5.71, "volume_Å3_per_atom": 22.52, "magnetic_order": "none", "dimensions_of_bonding": 3, "is_polar": false, "nearest_neighbours_Å": {"Y–Pd": 2.99, "Y–Zn": 3.02, "Y–Al": 3.11}, "neighbours": {"Y1": "1 Pd at 2.99 Å, 4 Zn (3 at 3.02 and 1 at 3.05 Å), 3 Al at 3.11 Å and 6 Y (3 at 3.55 and 3 at 3.66 Å)", "Y2": "3 Pd at 3.06 Å, 4 Zn (1 at 3.12 and 3 at 3.15 Å), 1 Al at 3.15 Å and 6 Y (3 at 3.48 and 3 at 3.55 Å)", "Pd": "8 Y (2 at 2.99 and 6 at 3.06 Å) [cube]", "Zn": "8 Y at 3.02 to 3.15 Å", "Al": "8 Y (6 at 3.11 and 2 at 3.15 Å)"}, "shortest_distances_of_other_pairs_Å": {"Zn–Al": 3.49, "Pd–Zn": 3.62}, "lowest_mixture_of_other_formulas": [{"formula": "YZn", "space_group": "Pm-3m", "share_of_atoms": 0.5, "formation_energy_eV_per_atom": -0.385, "structure_is_from": "the Materials Project"}, {"formula": "Y4PdAl", "space_group": "F-43m", "share_of_atoms": 0.25, "formation_energy_eV_per_atom": -0.494, "structure_is_by_analogy": true}, {"formula": "YPdAl", "space_group": "Pnma", "share_of_atoms": 0.25, "formation_energy_eV_per_atom": -0.916, "structure_is_from": "the Materials Project"}], "energy_above_that_mixture_meV_per_atom": 16}, "structure": {"cell": {"a": 5.036, "c": 24.603}, "sites": [["Y", "6c", 0, 0, 0.1215], ["Y", "6c", 0, 0, 0.3722], ["Pd", "3a", 0, 0, 0], ["Zn", "6c", 0, 0, 0.2454], ["Al", "3b", 0, 0, 0.5]], "relaxed_in": "r²SCAN", "before_relaxation": {"source": "a calculated one from the Alexandria database", "space_group": "R-3m", "cell": {"a": 5.049, "c": 24.772}, "sites": [["Y", "6c", 0, 0, 0.1222], ["Y", "6c", 0, 0, 0.3727], ["Pd", "3a", 0, 0, 0], ["Zn", "6c", 0, 0, 0.2457], ["Al", "3b", 0, 0, 0.5]]}}, "notes_on_the_results": {"notes": ["The formation energy is relative to hcp Y (ferromagnetic in r²SCAN, unlike the real metal; the moments lower that metal by about 40 meV per Y atom), fcc Pd (ferromagnetic in r²SCAN, unlike the real metal; the moments lower that metal by about 10 meV per Pd atom), hcp Zn and fcc Al.", "No lower state came from starting with parallel or opposed spins."]}, "run_times": {"relaxation_and_ground_state": ["The learned potential PET-MAD, first guess at the structure, which DFT may not use (8 atoms): 15 s on 4 vCPUs (AMD EPYC).", "r²SCAN single point, 11 runs: from 8 s (8 atoms, 64 k-points, spin-polarised) to 28 s (16 atoms, 98 k-points, spin-polarised, light settings) on 4 vCPUs (AMD EPYC), summing to 2.8 min.", "r²SCAN relaxation (8 atoms, 256 k-points, 5 steps): 10 s on 16 vCPUs (AMD EPYC).", "r²SCAN single point with band energies (8 atoms, 256 k-points, bands at 150 k-points): 8 s on 16 vCPUs (AMD EPYC).", "Together these used 17 vCPU-minutes."]}}